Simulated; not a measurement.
{"material": "Ni₃Si on InGaP₂(001)", "family": "metallic compounds on III–V and II–VI semiconductors", "design": {"semiconductor": "InGaP2", "face": "(001)", "contact": "Ni3Si"}, "name": "Ni₃Si on InGaP₂(001)", "semiconductor": "InGaP2", "semiconductor_face": "(001)", "contact": "Ni3Si", "contact_structure": "Cu₃Au type", "contact_space_group": "Pm-3m", "spin": "none, so any magnetic order is left out", "terminating_element": null, "segregated_element": null, "method": "Periodic cells of alternating semiconductor and contact, each with two interfaces and its own orientation of the contact, which takes the strain. The learned potential PET-MAD chose each cell's endings and arrangement. Our DFT code then relaxed all but the semiconductor's middle in r²SCAN (PAW, 480 eV). A barrier joins r²SCAN's Fermi level to the bulk's HSE06 band edges through the electrostatic potential in that middle, with spin–orbit coupling in the valence edge. It and the interface energy are means of the cell's two interfaces. The interface energy is against the bulk semiconductor and the strained contact, whose strain energy is the learned potential's, at the chemical potentials given, which are in the middle of any range that is left free, and against the pure element for any added atoms. That with no reservoir has each cell at the potentials that favour it least, of those that the two crystals allow with the difference between the two mixed elements held as given. A relaxation has settled once its forces are under 0.12 eV/Å and the next step promises under 0.03 eV, or once they are under 0.35 eV/Å and two steps have gained under 0.03 eV.", "check_against_measurements": {"summary": "This method failed its comparison with measurements on such contacts. Against 47 published barriers of cleanly laid contacts on III–V crystals, nearly all pure metals and two on an antimony-covered face, it was 0.30 eV off (root mean square), and 0.19 eV too low on average. The difference between two contacts on one crystal was 0.22 eV off, which is worse than the 0.17 eV of predicting none, though the difference between two semiconductors under one metal did beat that. These compounds, the ordered alloys and interface energies are unchecked. So these values are this method's, and aren't known to be a real contact's.", "properties": {}}, "notes": ["with one cell, the barrier is that of the arrangement found, and another search could give a different one", "every interface is clean and at 0 K; the search lets the outer 3 to 4 Å of each crystal mix, which for a reactive metal can take up most or all of the contact, as that may be only 11 Å thick", "the search is short and can miss the lowest arrangement, and the barriers have no image lowering or band bending", "the k-mesh is shifted to leave out the zone's centre, so states at a band's very edge aren't sampled; a negative barrier means that the Fermi level lies in the band, and its size is rough", "VASP supplied the band edges' small steps from the k-mesh to the true extrema, and the spin–orbit shift", "the two mixed elements' chemical potentials differ as the energies of formation of InP and GaP do, or as nearly as the contact allows", "InGaP₂ is an ordered crystal, which stands for the alloy with equal parts"], "caution": "Some of these results are doubtful; see the notes after them.", "electron_barrier_eV": 0.93, "hole_barrier_eV": 0.8, "hse06_band_gap_eV": 1.73, "interface_energy_J_per_m2": 0.61, "interface_energy_with_no_reservoir_J_per_m2": 1.14, "values_are": "means over the cells", "cells_without_a_result": 0, "barrier_standard_error_eV": 0.14, "barrier_standard_error_is": "from the 0.14 eV by which such a contact's cells usually scatter", "chemical_potentials_against_the_elements_eV": {"In": -0.35, "Ga": -0.64, "P": -0.35, "Ni": -0.29, "Si": -0.87}, "cells": [{"contact_face": "(100)", "contact_strains_percent": [3.3, 3.3], "area_angstrom2": 64.1, "formula": "Ga16In16Ni73P36Si21", "electron_barrier_eV": 0.93, "hole_barrier_eV": 0.8, "interface_energy_J_per_m2": 0.61, "rough_electron_barriers_at_the_semiconductors_upper_and_lower_faces_from_the_field_in_its_middle_eV": [1.03, 0.84], "k_mesh": [4, 4, 1], "largest_force_eV_per_angstrom": 0.069, "relaxation_settled": true, "thickest_mixed_layer_angstrom": 0.8, "contact_atoms": 94, "contact_atoms_over_3.6_angstrom_from_the_semiconductors": 61, "structure_from_the_learned_potential": {"lattice_angstrom": [[8.004, 0.0, 0.0], [0.0, 8.004, 0.0], [-1.162, 1.647, 39.769]], "species": ["Ni", "Ni", "Ni", "Ni", "Si", "Ni", "Si", "Si", "Si", "Si", "Ni", "Ni", "Ni", "Ni", "Ni", "Ni", "Ni", "Ni", "Ni", "Ni", "P", "Si", "P", "P", "P", "Ni", "In", "In", "In", "In", "P", "P", "P", "P", "Ga", "Ga", "Ga", "Ga", "P", "P", "P", "P", "In", "In", "In", "In", "P", "P", "P", "P", "Ga", "Ga", "Ga", "Ga", "P", "P", "P", "P", "In", "In", "In", "In", "P", "P", "P", "P", "Ga", "Ga", "Ga", "Ga", "P", "P", "P", "P", "In", "In", "In", "In", "P", "P", "P", "P", "Ga", "Ga", "Ga", "Ni", "Ga", "Ni", "P", "P", "P", "P", "Ni", "Ni", "Ni", "Ni", "Ni", "Ni", "Ni", "Ni", "Ni", "Ni", "Si", "Si", "Si", "Ni", "Si", "Si", "Ni", "Ni", "Ni", "Ni", "Ni", "Ni", "Ni", "Ni", "Ni", "Ni", "Ni", "Ni", "Ni", "Ni", "Ni", "Ni", "Ni", "Ni", "Ni", "Si", "Si", "Si", "Si", "Si", "Ni", "Ni", "Ni", "Ni", "Ni", "Ni", "Ni", "Ni", "Ni", "Ni", "Ni", "Ni", "Ni", "Ni", "Ni", "Si", "Si", "Si", "Si", "Si", "Ni", "Ni", "Ni", "Ni", "Ni", "Ni", "Ni", "Ni", "Ni", "Ni"], "cartesian_positions_angstrom": [[7.533, 4.774, -15.056], [4.533, 3.162, -15.05], [1.154, 1.602, -15.04], [2.89, 6.495, -15.031], [2.008, 4.0, -15.028], [6.038, 0.063, -15.014], [0.405, 7.272, -14.996], [5.262, 5.646, -14.993], [3.679, 0.808, -14.987], [6.809, 2.398, -14.974], [1.183, 5.632, -13.508], [3.668, 4.829, -13.488], [2.856, 2.407, -13.438], [0.378, 3.186, -13.378], [2.038, 0.041, -13.381], [6.847, 6.416, -13.341], [6.019, 4.025, -13.284], [4.468, 7.254, -13.283], [5.224, 1.635, -13.234], [7.612, 0.784, -13.24], [1.294, 1.638, -12.098], [2.775, 6.372, -12.099], [7.717, 4.782, -12.03], [4.316, 3.341, -12.002], [6.027, 7.974, -11.894], [2.047, 4.087, -11.674], [5.754, 1.966, -10.12], [6.242, 6.038, -10.071], [1.858, 2.463, -9.708], [2.136, 5.703, -9.677], [7.768, 2.076, -8.395], [4.238, 5.938, -8.352], [3.914, 1.93, -8.332], [0.08, 6.076, -8.294], [-0.018, 0.086, -7.034], [-0.051, 4.042, -7.018], [4.024, 7.942, -7.029], [4.056, 3.95, -7.025], [6.007, 0.005, -5.708], [6.004, 3.998, -5.681], [2.003, 8.006, -5.742], [2.004, 3.998, -5.755], [6.003, 6.003, -4.164], [6.003, 2.001, -4.164], [2.001, 6.003, -4.164], [2.001, 2.001, -4.164], [8.004, 6.003, -2.616], [0.0, 2.001, -2.616], [4.002, 6.003, -2.616], [4.002, 2.001, -2.616], [0.0, 0.0, -1.308], [0.0, 4.002, -1.308], [4.002, 8.004, -1.308], [4.002, 4.002, -1.308], [6.003, 0.0, 0.0], [6.003, 4.002, 0.0], [2.001, 8.004, 0.0], [2.001, 4.002, 0.0], [6.003, 6.003, 1.549], [6.003, 2.001, 1.549], [2.001, 6.003, 1.549], [2.001, 2.001, 1.549], [8.004, 6.003, 3.098], [0.0, 2.001, 3.098], [4.002, 6.003, 3.098], [4.002, 2.001, 3.098], [0.0, 0.0, 4.406], [0.0, 4.002, 4.406], [4.002, 8.004, 4.406], [4.002, 4.002, 4.406], [5.996, 0.008, 5.644], [5.996, 4.021, 5.74], [2.002, 8.001, 5.707], [2.02, 3.946, 5.757], [5.886, 1.951, 7.229], [2.14, 5.995, 7.251], [6.006, 6.09, 7.257], [1.964, 1.929, 7.36], [0.082, 5.818, 8.699], [7.868, 1.7, 8.786], [4.05, 6.506, 8.846], [3.989, 2.133, 8.934], [4.338, 4.338, 9.573], [7.409, 3.811, 9.733], [7.997, 7.668, 10.168], [4.039, 7.074, 11.093], [4.733, 1.667, 11.275], [5.786, 4.181, 11.438], [1.882, 0.01, 11.614], [6.288, 6.44, 11.669], [3.397, 4.827, 11.788], [0.0, 3.354, 11.931], [0.042, 7.324, 12.806], [0.918, 1.641, 12.934], [5.609, 0.07, 12.954], [2.462, 6.454, 13.042], [3.28, 0.875, 13.052], [1.71, 4.074, 13.033], [6.44, 2.38, 13.058], [4.085, 3.229, 13.13], [7.305, 4.967, 13.223], [4.872, 5.678, 13.248], [7.289, 0.864, 14.639], [2.459, 2.444, 14.673], [0.91, 5.724, 14.702], [1.591, 0.045, 14.698], [4.067, 7.32, 14.72], [5.681, 3.996, 14.713], [0.111, 3.201, 14.704], [6.535, 6.659, 14.742], [4.888, 1.592, 14.763], [3.203, 4.865, 14.77], [0.865, 1.659, 16.391], [5.667, 0.07, 16.487], [2.472, 6.486, 16.4], [7.278, 4.875, 16.289], [4.065, 3.261, 16.36], [0.077, 7.277, 16.458], [4.888, 5.675, 16.308], [1.658, 4.059, 16.41], [6.476, 2.46, 16.379], [3.246, 0.868, 16.376], [1.691, 0.088, 18.073], [6.458, 6.387, 18.056], [3.315, 4.874, 18.046], [0.038, 3.286, 18.051], [4.842, 1.707, 18.068], [7.285, 0.888, 18.073], [4.068, 7.256, 18.064], [0.861, 5.656, 18.05], [5.673, 4.075, 18.047], [2.474, 2.467, 18.062], [0.867, 1.671, 19.74], [5.672, 0.058, 19.684], [2.465, 6.468, 19.718], [7.273, 4.867, 19.764], [4.065, 3.278, 19.761], [0.068, 7.266, 19.696], [4.867, 5.668, 19.782], [1.667, 4.07, 19.694], [6.474, 2.468, 19.739], [3.265, 0.866, 19.754], [1.647, 0.034, 21.42], [6.507, 6.516, 21.409], [3.204, 4.871, 21.41], [0.097, 3.277, 21.41], [4.888, 1.636, 21.386], [7.278, 0.855, 21.405], [4.064, 7.275, 21.405], [0.873, 5.677, 21.424], [5.68, 4.062, 21.401], [2.459, 2.473, 21.406], [0.868, 1.671, 23.079], [5.67, 0.077, 23.097], [2.47, 6.462, 23.136], [7.262, 4.873, 23.067], [4.072, 3.25, 23.026], [0.065, 7.279, 23.157], [4.859, 5.665, 23.002], [1.664, 4.056, 23.137], [6.464, 2.467, 23.046], [3.285, 0.866, 23.058]]}, "structure_relaxed_in_r2scan": {"lattice_angstrom": [[8.004, 0.0, 0.0], [0.0, 8.004, 0.0], [-1.157, 1.647, 39.788]], "species": ["Ni", "Ni", "Ni", "Ni", "Si", "Ni", "Si", "Si", "Si", "Si", "Ni", "Ni", "Ni", "Ni", "Ni", "Ni", "Ni", "Ni", "Ni", "Ni", "P", "Si", "P", "P", "P", "Ni", "In", "In", "In", "In", "P", "P", "P", "P", "Ga", "Ga", "Ga", "Ga", "P", "P", "P", "P", "In", "In", "In", "In", "P", "P", "P", "P", "Ga", "Ga", "Ga", "Ga", "P", "P", "P", "P", "In", "In", "In", "In", "P", "P", "P", "P", "Ga", "Ga", "Ga", "Ga", "P", "P", "P", "P", "In", "In", "In", "In", "P", "P", "P", "P", "Ga", "Ga", "Ga", "Ni", "Ga", "Ni", "P", "P", "P", "P", "Ni", "Ni", "Ni", "Ni", "Ni", "Ni", "Ni", "Ni", "Ni", "Ni", "Si", "Si", "Si", "Ni", "Si", "Si", "Ni", "Ni", "Ni", "Ni", "Ni", "Ni", "Ni", "Ni", "Ni", "Ni", "Ni", "Ni", "Ni", "Ni", "Ni", "Ni", "Ni", "Ni", "Ni", "Si", "Si", "Si", "Si", "Si", "Ni", "Ni", "Ni", "Ni", "Ni", "Ni", "Ni", "Ni", "Ni", "Ni", "Ni", "Ni", "Ni", "Ni", "Ni", "Si", "Si", "Si", "Si", "Si", "Ni", "Ni", "Ni", "Ni", "Ni", "Ni", "Ni", "Ni", "Ni", "Ni"], "cartesian_positions_angstrom": [[7.532, 4.765, -15.078], [4.537, 3.165, -15.074], [1.143, 1.602, -15.05], [2.885, 6.502, -15.04], [1.999, 4.003, -15.038], [6.028, 0.07, -15.025], [0.4, 7.272, -15.001], [5.245, 5.65, -14.994], [3.673, 0.804, -14.99], [6.82, 2.399, -14.973], [1.174, 5.635, -13.516], [3.649, 4.826, -13.492], [2.859, 2.411, -13.457], [0.4, 3.198, -13.365], [2.03, 0.039, -13.366], [6.834, 6.422, -13.347], [6.017, 4.031, -13.31], [4.452, 7.247, -13.264], [5.228, 1.64, -13.246], [7.616, 0.795, -13.223], [1.304, 1.644, -12.092], [2.754, 6.368, -12.087], [7.696, 4.794, -12.048], [4.336, 3.338, -12.022], [6.02, 7.985, -11.901], [2.069, 4.095, -11.665], [5.738, 1.978, -10.126], [6.272, 6.046, -10.083], [1.868, 2.509, -9.687], [2.142, 5.625, -9.645], [7.762, 2.07, -8.41], [4.262, 5.933, -8.364], [3.924, 1.908, -8.336], [0.076, 6.082, -8.294], [-0.021, 0.083, -7.04], [-0.062, 4.035, -7.03], [4.035, 7.932, -7.037], [4.065, 3.942, -7.036], [6.009, 0.004, -5.701], [6.002, 3.997, -5.674], [2.006, 8.007, -5.742], [2.003, 3.998, -5.763], [6.003, 6.003, -4.164], [6.003, 2.001, -4.164], [2.001, 6.003, -4.164], [2.001, 2.001, -4.164], [8.004, 6.003, -2.616], [0.0, 2.001, -2.616], [4.002, 6.003, -2.616], [4.002, 2.001, -2.616], [0.0, 0.0, -1.308], [0.0, 4.002, -1.308], [4.002, 8.004, -1.308], [4.002, 4.002, -1.308], [6.003, 0.0, 0.0], [6.003, 4.002, 0.0], [2.001, 8.004, 0.0], [2.001, 4.002, 0.0], [6.003, 6.003, 1.549], [6.003, 2.001, 1.549], [2.001, 6.003, 1.549], [2.001, 2.001, 1.549], [8.004, 6.003, 3.098], [0.0, 2.001, 3.098], [4.002, 6.003, 3.098], [4.002, 2.001, 3.098], [0.0, 0.0, 4.406], [0.0, 4.002, 4.406], [4.002, 8.004, 4.406], [4.002, 4.002, 4.406], [5.996, 0.01, 5.648], [5.994, 4.012, 5.753], [2.002, 8.009, 5.702], [2.018, 3.949, 5.762], [5.879, 1.94, 7.25], [2.157, 6.006, 7.242], [6.027, 6.092, 7.255], [1.95, 1.93, 7.366], [0.104, 5.848, 8.705], [7.864, 1.708, 8.812], [4.064, 6.486, 8.833], [3.97, 2.104, 8.952], [4.406, 4.316, 9.533], [7.369, 3.843, 9.718], [8.028, 7.683, 10.186], [4.058, 7.017, 11.088], [4.725, 1.683, 11.31], [5.772, 4.223, 11.422], [1.89, 0.026, 11.634], [6.292, 6.43, 11.711], [3.405, 4.838, 11.814], [0.002, 3.364, 11.929], [0.046, 7.324, 12.761], [0.916, 1.647, 12.924], [5.608, 0.076, 12.949], [2.471, 6.461, 13.049], [3.278, 0.875, 13.065], [1.712, 4.076, 13.001], [6.438, 2.408, 13.046], [4.083, 3.232, 13.125], [7.295, 4.956, 13.252], [4.869, 5.67, 13.28], [7.274, 0.879, 14.629], [2.467, 2.452, 14.674], [0.916, 5.723, 14.698], [1.573, 0.046, 14.694], [4.069, 7.328, 14.733], [5.665, 3.982, 14.728], [0.119, 3.19, 14.706], [6.549, 6.68, 14.738], [4.9, 1.598, 14.766], [3.186, 4.845, 14.775], [0.866, 1.658, 16.397], [5.669, 0.071, 16.502], [2.474, 6.484, 16.396], [7.275, 4.873, 16.274], [4.06, 3.26, 16.375], [0.081, 7.272, 16.464], [4.894, 5.676, 16.288], [1.649, 4.064, 16.432], [6.475, 2.463, 16.388], [3.244, 0.868, 16.37], [1.698, 0.086, 18.081], [6.458, 6.369, 18.057], [3.327, 4.89, 18.047], [0.03, 3.287, 18.06], [4.836, 1.71, 18.074], [7.291, 0.892, 18.075], [4.062, 7.253, 18.066], [0.852, 5.66, 18.061], [5.674, 4.077, 18.057], [2.468, 2.459, 18.069], [0.868, 1.669, 19.749], [5.674, 0.054, 19.672], [2.466, 6.465, 19.726], [7.274, 4.868, 19.779], [4.067, 3.28, 19.762], [0.067, 7.27, 19.699], [4.867, 5.67, 19.795], [1.672, 4.068, 19.686], [6.476, 2.466, 19.745], [3.266, 0.867, 19.761], [1.647, 0.03, 21.422], [6.507, 6.533, 21.414], [3.193, 4.863, 21.417], [0.104, 3.28, 21.412], [4.895, 1.628, 21.386], [7.27, 0.854, 21.413], [4.067, 7.276, 21.412], [0.876, 5.678, 21.422], [5.675, 4.057, 21.407], [2.462, 2.477, 21.412], [0.868, 1.671, 23.077], [5.674, 0.08, 23.121], [2.471, 6.46, 23.143], [7.267, 4.877, 23.063], [4.071, 3.245, 23.032], [0.073, 7.28, 23.164], [4.861, 5.664, 22.996], [1.662, 4.055, 23.155], [6.461, 2.475, 23.052], [3.286, 0.862, 23.061]]}}], "notes_on_the_results": {"notes": ["in cell 1 the two interfaces together are rich in the semiconductor's anions, as the search could choose among a face's endings and add atoms; a real contact with fewer to draw on could have another barrier", "the search could add or remove atoms at the chemical potentials given, as if from a reservoir, and the interface energy includes what that gained; had the two crystals been their only source, with pure elements left over or the alloy's proportions shifted, the same cells would give 1.14 J/m², or less if those elements reacted in turn", "along (001) this ordered alloy is a stack of pure planes, and the search tried only three of each face's four endings, so which parent compound's layer meets the contact, and a surplus of up to a plane, may come from that limit or from only a slight preference"]}, "run_times": ["structure search with the learned potential PET-MAD, 2 runs (162 to 234 atoms): 971 to 1,295 s each on 16 vCPUs (AMD EPYC).", "r²SCAN relaxation in our DFT code (162 atoms): 131 s on 16 vCPUs (AMD EPYC).", "r²SCAN single point in our DFT code (162 atoms): 1,291 s on 16 vCPUs (AMD EPYC)."]}